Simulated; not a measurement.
{"series": "In through openings in monolayer 1T-HfSe₂", "what_changes": "the opening", "about": "These values are gathered from the members' own records, and the series may have further members that aren't given here. A pair of members is compared in the methods that have both. The methods disagree on it if two put it in opposite orders, each by more than any stated margin, and it's otherwise too close to tell if one is within that margin. Signs are counted likewise. A percentage is null where the mean size is within the margin. Agreement between methods doesn't show that they're right.", "quantities": [{"quantity": "the barrier for one neutral atom to pass through, from where it lands on the upper face (0 where it falls into the opening; a low one can hide a deep trap, as it leaves out the energy to get away), in eV", "methods_and_checks": ["Plane-wave PAW DFT in our DFT code, on a neutral, free-standing sheet. r²SCAN+rVV10 (in TaS₂ and NbS₂, rev-vdW-DF2) relaxed the minima and paths, which the learned potential PET-MAD-S 1.6 proposed, and the other functionals are single points at its structures. The barriers are unchecked, as we found no measured one for a metal's passage through a known opening. Against related measurements, mostly on supported sheets or bulk crystals, r²SCAN+rVV10 missed two of our marks. Taking a top under the free atom's energy plus 0.3 eV as passable, it gave 4 of 5 reported outcomes (3 of them inferred with DFT's help), but not the only one that was blocked, Au at bilayer silica. For K on graphene it gave a binding 46% (0.46 eV) stronger, and a height just over 7% lower, than those on graphite, against marks of 25% and 7%. It met our marks on 6 bond lengths in graphene's holes (1.2% off on average; 4 are EXAFS fits of N-doped carbon powders) and on adatoms' sites and magnetism (5 of 6 right, but not Co's site). The search can miss a lower path or minimum. A second one, with other random starts and twice the effort, moved 5 of 58 random cases' barriers by over 0.1 eV: one down by 0.4 eV (53%), and four up by 8 to 14%. Another learned potential led DFT to a barrier over 0.1 eV lower in 2 of 27 (by 4 to 5%), and to such a deeper minimum in 1 of 28 (by 7% of its binding). Cells about twice as large moved 10 barriers by 0.05 eV on average (1.5% of their mean, but 45% of the smallest), and their binding energies by up to 7%, though the cases that depend most on the k-mesh weren't among them. In 4 cases VASP, on the same structures, differed by up to 0.02 eV in the barrier (at most 8%) and up to 0.13 eV in the binding energy (29% of that one)."], "members": [{"member": "no defect", "note": "The finer k-mesh moved r²SCAN+rVV10's barrier from 4.12 to 4.72 eV, so it probably depends on the cell's size too. On that mesh the guest leaves a band partly filled, which at this coverage costs an energy that a lone atom wouldn't pay.", "r²SCAN+rVV10": 4.72, "HSE06+rVV10": 4.64, "rev-vdW-DF2": 4.42, "RPBE": 4.63}, {"member": "one Se vacancy in the upper face", "note": "In r²SCAN+rVV10 the cell's moment is 3 μB at the upper landing and 1 at the top, so the barrier assumes that the spin changes freely on the way.", "r²SCAN+rVV10": 3.01, "rev-vdW-DF2": 2.8, "RPBE": 2.98}, {"member": "two Se vacancies, one in each face and as close as they can be", "note": "The finer k-mesh moved r²SCAN+rVV10's barrier from 0.93 to 0.74 eV, so it probably depends on the cell's size too. On that mesh the guest leaves a band partly filled, which at this coverage costs an energy that a lone atom wouldn't pay. ", "r²SCAN+rVV10": 0.74, "HSE06+rVV10": 0.72, "rev-vdW-DF2": 0.83, "RPBE": 1.22}]}, {"quantity": "the atom's binding energy in the deepest minimum that was found at the opening with the sheet's atoms in their places, from the free atom (positive where it binds), in eV", "methods_and_checks": ["Plane-wave PAW DFT in our DFT code, on a neutral, free-standing sheet. r²SCAN+rVV10 (in TaS₂ and NbS₂, rev-vdW-DF2) relaxed the minima and paths, which the learned potential PET-MAD-S 1.6 proposed, and the other functionals are single points at its structures. The barriers are unchecked, as we found no measured one for a metal's passage through a known opening. Against related measurements, mostly on supported sheets or bulk crystals, r²SCAN+rVV10 missed two of our marks. Taking a top under the free atom's energy plus 0.3 eV as passable, it gave 4 of 5 reported outcomes (3 of them inferred with DFT's help), but not the only one that was blocked, Au at bilayer silica. For K on graphene it gave a binding 46% (0.46 eV) stronger, and a height just over 7% lower, than those on graphite, against marks of 25% and 7%. It met our marks on 6 bond lengths in graphene's holes (1.2% off on average; 4 are EXAFS fits of N-doped carbon powders) and on adatoms' sites and magnetism (5 of 6 right, but not Co's site). The search can miss a lower path or minimum. A second one, with other random starts and twice the effort, moved 5 of 58 random cases' barriers by over 0.1 eV: one down by 0.4 eV (53%), and four up by 8 to 14%. Another learned potential led DFT to a barrier over 0.1 eV lower in 2 of 27 (by 4 to 5%), and to such a deeper minimum in 1 of 28 (by 7% of its binding). Cells about twice as large moved 10 barriers by 0.05 eV on average (1.5% of their mean, but 45% of the smallest), and their binding energies by up to 7%, though the cases that depend most on the k-mesh weren't among them. In 4 cases VASP, on the same structures, differed by up to 0.02 eV in the barrier (at most 8%) and up to 0.13 eV in the binding energy (29% of that one)."], "members": [{"member": "no defect", "note": "The finer k-mesh moved r²SCAN+rVV10's barrier from 4.12 to 4.72 eV, so it probably depends on the cell's size too. On that mesh the guest leaves a band partly filled, which at this coverage costs an energy that a lone atom wouldn't pay.", "r²SCAN+rVV10": 2.17, "HSE06+rVV10": 2.19, "rev-vdW-DF2": 2.21, "RPBE": 1.7}, {"member": "one Se vacancy in the upper face", "r²SCAN+rVV10": 2.29, "HSE06+rVV10": 2.36, "rev-vdW-DF2": 2.15, "RPBE": 1.6}, {"member": "two Se vacancies, one in each face and as close as they can be", "note": "The finer k-mesh moved r²SCAN+rVV10's barrier from 0.93 to 0.74 eV, so it probably depends on the cell's size too. On that mesh the guest leaves a band partly filled, which at this coverage costs an energy that a lone atom wouldn't pay. ", "r²SCAN+rVV10": 2.31, "HSE06+rVV10": 2.39, "rev-vdW-DF2": 2.27, "RPBE": 1.72}], "agreement": {"margin": 0.1, "all methods": {"on_each_member's_sign": {"disagree": 0}, "on_each_pair's_order": {"agree": 0, "disagree": 0}}, "HSE06+rVV10 against r²SCAN+rVV10": {"on_each_member's_sign": {"disagree": 0}, "on_each_pair's_order": {"agree": 2, "disagree": 0}, "mean_difference": 0.0567, "mean_absolute_difference_as_percent_of_the_mean_size": 2.5, "mean_absolute_difference_in_changes_between_members_as_percent_of_their_mean_size": null}, "rev-vdW-DF2 against r²SCAN+rVV10": {"on_each_member's_sign": {"disagree": 0}, "on_each_pair's_order": {"agree": 0, "disagree": 0}, "mean_difference": -0.0467, "mean_absolute_difference_as_percent_of_the_mean_size": 3.2, "mean_absolute_difference_in_changes_between_members_as_percent_of_their_mean_size": null}, "RPBE against r²SCAN+rVV10": {"on_each_member's_sign": {"disagree": 0}, "on_each_pair's_order": {"agree": 0, "disagree": 0}, "mean_difference": -0.583, "mean_absolute_difference_as_percent_of_the_mean_size": 25.8, "mean_absolute_difference_in_changes_between_members_as_percent_of_their_mean_size": null}}}]}